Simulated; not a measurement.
{"subject": "A step of wet etching: the Si–N bond of Si(OH)₃–NH₂, attacked in water by HF, with 2 further water molecules", "context": "The cluster is a free molecule that stands for one site of silicon nitride, with no lattice to hold it. The etchant is met in dilute HF. Clusters and etchants are crossed systematically, so this needn't be a workable etch, and one step's rate isn't a film's etch rate.", "cluster_smiles": "O[Si:1](O)(O)[NH2:2]", "etchant_smiles": "[FH:3]", "numbered_atoms": "1 is the centre, 2 leaves it, and 3 or an atom like it attacks. Protons on N, O, S and halogens are free to move, so the names are of the starting forms.", "total_charge": 0, "method": {"search": "A learned potential (OrbMol-v2), with a correction for the solvent that we fitted to DFT, searched at random for the complexes, intermediates and saddles, with protons passing directly or by way of the other molecules. It kept only paths on which the named etchant breaks the named bond, though a water may bind the centre too, and which leave the cluster's other bonds whole. So an attack by another of the molecules, on another bond or on a capping group may be faster. Most of that search ran on a quicker network that we taught to copy the potential, which then refined the lowest. All structures are closed shells, so no path by way of radicals, or of the solid's own electrons and holes, was searched.", "structures_and_vibrations": "B3LYP-D4 in PySCF, in a C-PCM continuum of water with SMD's radii (but at least 2 Å for metals), then converged the lowest candidates, followed each saddle downhill to both its ends by relaxations in short steps, and gave the vibrations, by differences of its forces. Its basis is def2-SVP on H to F, and def2-TZVP on heavier atoms without the main groups' f functions, with diffuse functions on N, chalcogens and halogens. Every structure, vibration and energy here is from DFT or beyond. ", "energies": "Final energies are single points by PySCF, in the def2-TZVPD basis with density fitting, in SMD's continuum of water at 25 °C, with SMD18's radii for Br and I and at least 2 Å for each metal. Elements past Kr have def2's scalar-relativistic core potentials, and there is no other relativity, no spin–orbit coupling and no counterpoise correction. The second continuum is C-PCM, with 1.2 times the van der Waals radii (1.32 Å for H, and at least 2.4 Å for metals) and no surface tensions. The values in a vacuum are on the same structures. There most ions with two or more negative charges don't bind their last electrons, which only the basis holds in. CCSD(T) is a composite estimate of its basis limit in a vacuum, with ωB97M-V's solvation energy added: Hartree–Fock in quadruple zeta, MP2's correlation extrapolated from triple and quadruple zeta (both by PySCF), and Psi4's DLPNO-CCSD(T) less its local MP2 in triple zeta, with its normal cut-offs, but for a tight one on pairs and looser ones on triples. The bases are jun-cc-pV(n+d)Z for H, B to F and Al to Cl, cc-pwCVnZ for the d block, and aug-cc-pwCVnZ less its highest diffuse shell for the heavier p block, with core potentials from Cu on. The d block's outer cores and the heavier p block's d shells are correlated, and other cores are frozen. On 14 small reactions of ours, the local approximation was 0.014 eV (0.6% of their mean size) from canonical CCSD(T) on average, and at most 0.04 eV (3%), and bound every complex a little too weakly.", "charges_and_bond_orders": "Charges, Wiberg's bond orders (both in intrinsic atomic orbitals) and frontier levels are ωB97M-V's in SMD. Atoms are numbered by their lines in that point's own structure, and angles are in degrees.", "free_energies": "A free energy adds to each method's energy the zero-point and thermal terms of a rigid rotor and harmonic oscillator, with Grimme's free-rotor entropy for soft modes, at 1 mol/L. Each state is the lowest arrangement that was found for it, with no symmetry number or entropy of conformers, so values are for one bond. Changes of conformer and of hydrogen bonds, the moves of protons away from an intermediate's centre or within the reactants' and products' complexes, and a metal's uptake of water are all taken to be fast.", "barriers_and_rates": "The barrier is the largest rise in free energy along the path, from the separate reactants, their complex, or any intermediate that is reached before that rise's top. B3LYP-D4, with estimated thermal terms, judges which minima off the path are so reached. But where such a minimum seemed deep enough to raise the barrier, and its way in lay within about 30 kJ/mol of that top, ωB97M-V at 25 °C settles it for all methods. Every method's barrier is along the path that is lowest by ωB97M-V, which needn't be its own lowest. Rates are Eyring's, with no tunnelling or recrossing. The continuum is that of pure water at 25 °C at every temperature, which is a rough stand-in for a hot or concentrated bath, and its own entropy is counted in the energy. Bringing molecules together costs a gas's entropy here, so a barrier from the separate reactants probably grows too fast with temperature, by roughly 15 kJ/mol in 100 K, and these rates give no reliable activation energy."}, "known_errors": "These calculations missed their check against measurements, in every method. On 31 measured rates of molecules in water, ωB97M-V's barriers are 13 kJ/mol (17%) off on average, which is over a hundredfold in rate. It orders 49 of 53 clearly different pairs of molecules' rates rightly, but its differences are about as far off as the measured ones are large. Against 19 etch rates of Si, Ge and their compounds, each taken as one site's barrier, it's 27 kJ/mol (30%) off, and orders only 16 of 21 clear pairs rightly, so it doesn't predict selectivities. Its 22 activation energies are 30 kJ/mol (51%) too low on average. No molecule tested an oxidation, fluoride's attack on Si, or any bond of Si or Ge but Si–O, and nothing tested HfO₂, ZrO₂, a low-k film or any III–V compound but AlN. For Si–N bonds, ωB97M-V's barriers are 38 kJ/mol (40%) too low on average against six etch rates of silicon nitride, and they wrongly make it faster than silica in dilute HF. In our own tests, three new searches in place of the one, with an earlier and less thorough way of following them up, moved 102 barriers by 4 kJ/mol (6%) on average, 13 of them by over 10, and by at most 26. Converging and vibrating the structures again in a triple-zeta basis on every atom moved 21 smaller cases' barriers by 1.2 kJ/mol (1.4%) on average, and by at most 4. The forces leave out the grid's response. Adding it, on a finer grid, moved 34 structures' free energies by 0.3 kJ/mol on average (0.4% of a typical barrier), and by at most 3.", "separate_reactants": {"about": "The zero of every level is the cluster alone at 1 mol/L, and the etchant together with its waters at 1 mol/L, each in the continuum.", "cluster": {"centre": "Si2", "centre's_charge": 1.91, "centre's_neighbours": [{"atoms": "Si2–N1", "group": "NH₂, which leaves", "length_ang": 1.694, "bond_order": 0.83, "charge": -1.07, "hydrogen_bonds_accepted": 0}, {"atoms": "Si2–O3", "group": "OH", "length_ang": 1.649, "bond_order": 0.73, "charge": -0.92, "hydrogen_bonds_accepted": 0, "angle_from_the_leaving_atom": 118}, {"atoms": "Si2–O4", "group": "OH", "length_ang": 1.646, "bond_order": 0.74, "charge": -0.92, "hydrogen_bonds_accepted": 0, "angle_from_the_leaving_atom": 104}, {"atoms": "Si2–O5", "group": "OH", "length_ang": 1.644, "bond_order": 0.73, "charge": -0.92, "hydrogen_bonds_accepted": 0, "angle_from_the_leaving_atom": 111}], "highest_filled_eV": -10.012, "lowest_empty_eV": 0.642}, "etchant_with_its_waters": {"molecules": "HF + 2 H₂O", "highest_filled_eV": -11.916}}, "mechanism": "associative: the centre takes a new group, and the bond breaks afterwards", "lowest_path_found": [{"point": "the reactants' complex", "molecules": "SiH₆NO₃⁺ + F⁻ + 2 H₂O", "free_energy_at_25_C_kJ_per_mol": {"ωB97M-V": 3.5, "PBE0-D3(BJ)": -4.8, "r²SCAN-D4": -11.8, "LC-ωPBE-D3(BJ)": 2.0, "CCSD(T)": 9.4, "ωB97M-V in C-PCM": 5.9}, "energy_without_thermal_terms_by_ωB97M-V_kJ_per_mol": -63.9, "centre": "Si2", "centre's_charge": 1.95, "centre's_neighbours": [{"atoms": "Si2–N5", "group": "NH₃, which leaves", "length_ang": 1.834, "bond_order": 0.53, "charge": -0.82, "hydrogen_bonds_accepted": 0}, {"atoms": "Si2–O1", "group": "OH", "length_ang": 1.61, "bond_order": 0.82, "charge": -0.94, "hydrogen_bonds_accepted": 0, "angle_from_the_leaving_atom": 105}, {"atoms": "Si2–O3", "group": "OH", "length_ang": 1.62, "bond_order": 0.79, "charge": -0.9, "hydrogen_bonds_accepted": 0, "angle_from_the_leaving_atom": 107}, {"atoms": "Si2–O4", "group": "OH", "length_ang": 1.606, "bond_order": 0.83, "charge": -0.95, "hydrogen_bonds_accepted": 0, "angle_from_the_leaving_atom": 105}]}, {"point": "saddle 1", "what": "Between the two ends of its descents, Si2–F6 forms.", "unstable_mode_per_cm": "106i", "that_mode_mostly_changes": ["Si2–F6"], "free_energy_at_25_C_kJ_per_mol": {"ωB97M-V": 18.8, "PBE0-D3(BJ)": 17.9, "r²SCAN-D4": 6.1, "LC-ωPBE-D3(BJ)": 21.2, "CCSD(T)": 26.9, "ωB97M-V in C-PCM": 21.9}, "energy_without_thermal_terms_by_ωB97M-V_kJ_per_mol": -53.1, "centre": "Si2", "centre's_charge": 1.91, "centre's_neighbours": [{"atoms": "Si2–N5", "group": "NH₃, which leaves", "length_ang": 1.846, "bond_order": 0.53, "charge": -0.78, "hydrogen_bonds_accepted": 0}, {"atoms": "Si2–O1", "group": "OH", "length_ang": 1.633, "bond_order": 0.76, "charge": -0.92, "hydrogen_bonds_accepted": 0, "angle_from_the_leaving_atom": 98}, {"atoms": "Si2–O3", "group": "OH", "length_ang": 1.616, "bond_order": 0.81, "charge": -0.93, "hydrogen_bonds_accepted": 0, "angle_from_the_leaving_atom": 99}, {"atoms": "Si2–O4", "group": "OH", "length_ang": 1.616, "bond_order": 0.81, "charge": -0.93, "hydrogen_bonds_accepted": 0, "angle_from_the_leaving_atom": 99}, {"atoms": "Si2–F6", "group": "F", "length_ang": 2.569, "bond_order": 0.12, "charge": -0.69, "hydrogen_bonds_accepted": 2, "angle_from_the_leaving_atom": 171}]}, {"point": "intermediate 1", "what": "an adduct", "molecules": "SiH₆NO₃F + 2 H₂O", "free_energy_at_25_C_kJ_per_mol": {"ωB97M-V": -47.8, "PBE0-D3(BJ)": -43.0, "r²SCAN-D4": -52.6, "LC-ωPBE-D3(BJ)": -43.0, "CCSD(T)": -47.8, "ωB97M-V in C-PCM": -43.3}, "energy_without_thermal_terms_by_ωB97M-V_kJ_per_mol": -119.4, "centre": "Si2", "centre's_charge": 1.91, "centre's_neighbours": [{"atoms": "Si2–N5", "group": "NH₃, which leaves", "length_ang": 1.953, "bond_order": 0.42, "charge": -0.77, "hydrogen_bonds_accepted": 0}, {"atoms": "Si2–O1", "group": "OH", "length_ang": 1.671, "bond_order": 0.7, "charge": -0.93, "hydrogen_bonds_accepted": 0, "angle_from_the_leaving_atom": 87}, {"atoms": "Si2–O3", "group": "OH", "length_ang": 1.652, "bond_order": 0.74, "charge": -0.95, "hydrogen_bonds_accepted": 0, "angle_from_the_leaving_atom": 88}, {"atoms": "Si2–O4", "group": "OH", "length_ang": 1.671, "bond_order": 0.7, "charge": -0.93, "hydrogen_bonds_accepted": 0, "angle_from_the_leaving_atom": 87}, {"atoms": "Si2–F6", "group": "F", "length_ang": 1.735, "bond_order": 0.48, "charge": -0.62, "hydrogen_bonds_accepted": 1, "angle_from_the_leaving_atom": 178}]}, {"point": "saddle 2", "what": "Between the two ends of its descents, Si2–N5 breaks.", "unstable_mode_per_cm": "142i", "that_mode_mostly_changes": ["Si2–N5"], "free_energy_at_25_C_kJ_per_mol": {"ωB97M-V": -25.9, "PBE0-D3(BJ)": -19.2, "r²SCAN-D4": -29.4, "LC-ωPBE-D3(BJ)": -16.2, "CCSD(T)": -26.0, "ωB97M-V in C-PCM": -20.2}, "energy_without_thermal_terms_by_ωB97M-V_kJ_per_mol": -91.6, "centre": "Si2", "centre's_charge": 1.94, "centre's_neighbours": [{"atoms": "Si2–N5", "group": "NH₃, which leaves", "length_ang": 2.429, "bond_order": 0.22, "charge": -0.81, "hydrogen_bonds_accepted": 0}, {"atoms": "Si2–O1", "group": "OH", "length_ang": 1.638, "bond_order": 0.75, "charge": -0.94, "hydrogen_bonds_accepted": 0, "angle_from_the_leaving_atom": 84}, {"atoms": "Si2–O3", "group": "OH", "length_ang": 1.651, "bond_order": 0.74, "charge": -0.91, "hydrogen_bonds_accepted": 0, "angle_from_the_leaving_atom": 82}, {"atoms": "Si2–O4", "group": "OH", "length_ang": 1.64, "bond_order": 0.75, "charge": -0.94, "hydrogen_bonds_accepted": 0, "angle_from_the_leaving_atom": 84}, {"atoms": "Si2–F6", "group": "F", "length_ang": 1.654, "bond_order": 0.55, "charge": -0.63, "hydrogen_bonds_accepted": 0, "angle_from_the_leaving_atom": 175}]}, {"point": "the products' complex", "molecules": "SiH₂O₃F⁻ + NH₄⁺ + 2 H₂O", "free_energy_at_25_C_kJ_per_mol": {"ωB97M-V": -50.3, "PBE0-D3(BJ)": -55.6, "r²SCAN-D4": -65.9, "LC-ωPBE-D3(BJ)": -47.7, "CCSD(T)": -49.8, "ωB97M-V in C-PCM": -49.0}, "energy_without_thermal_terms_by_ωB97M-V_kJ_per_mol": -109.3, "centre": "Si2", "centre's_charge": 1.94, "centre's_neighbours": [{"atoms": "Si2–N5", "group": "NH₄, which leaves", "length_ang": 3.739, "bond_order": 0, "charge": -0.63, "hydrogen_bonds_accepted": 0}, {"atoms": "Si2–O1", "group": "O", "length_ang": 1.578, "bond_order": 0.96, "charge": -1.08, "hydrogen_bonds_accepted": 2}, {"atoms": "Si2–O3", "group": "OH", "length_ang": 1.649, "bond_order": 0.71, "charge": -0.93, "hydrogen_bonds_accepted": 0}, {"atoms": "Si2–O4", "group": "OH", "length_ang": 1.636, "bond_order": 0.75, "charge": -0.96, "hydrogen_bonds_accepted": 0}, {"atoms": "Si2–F6", "group": "F", "length_ang": 1.638, "bond_order": 0.58, "charge": -0.61, "hydrogen_bonds_accepted": 0}], "imaginary_modes_counted_as_real_per_cm": ["16i"]}], "barrier": {"at_25_C_kJ_per_mol": {"ωB97M-V": 21.9, "PBE0-D3(BJ)": 23.8, "r²SCAN-D4": 23.3, "LC-ωPBE-D3(BJ)": 26.7, "CCSD(T)": 26.9, "ωB97M-V in C-PCM": 23.1}, "range_over_the_methods_kJ_per_mol": 5.0, "that_range_as_percent_of_ωB97M-V's_barrier": 23, "by_ωB97M-V_it_runs": "from intermediate 1 to saddle 2", "its_parts_by_ωB97M-V_kJ_per_mol": {"energy_in_a_vacuum": 95.1, "the_continuum": -67.3, "zero_point_energy": -6.0, "thermal_enthalpy": 0.3, "minus_T_times_entropy": -0.2}, "the_same_rise_by_the_structures'_B3LYP-D4_kJ_per_mol": 19.9}, "rates": [{"celsius": 25, "barrier_by_ωB97M-V_kJ_per_mol": 21.9, "log10_of_the_rate_per_second_with_1_mol_per_L_of_etchant": {"ωB97M-V": 9.0, "PBE0-D3(BJ)": 8.6, "r²SCAN-D4": 8.7, "LC-ωPBE-D3(BJ)": 8.1, "CCSD(T)": 8.1, "ωB97M-V in C-PCM": 8.7}}, {"celsius": 80, "barrier_by_ωB97M-V_kJ_per_mol": 29.5, "log10_of_the_rate_per_second_with_1_mol_per_L_of_etchant": {"ωB97M-V": 8.5, "PBE0-D3(BJ)": 8.6, "r²SCAN-D4": 9.4, "LC-ωPBE-D3(BJ)": 8.2, "CCSD(T)": 7.3, "ωB97M-V in C-PCM": 8.1}}], "net_reaction": {"about": "That bond's reaction with the neutral reagent, between separate molecules in the continuum with no explicit water, each at 1 mol/L but for water, which is pure. Against eight measured equilibria, ωB97M-V's net reactions are 28 kJ/mol (109%) too favourable for the four in which HF replaces a borate's OH, and 6 (47%) off on average for the rest. Against the NBS tables (Wagman et al., J. Phys. Chem. Ref. Data 11, Suppl. 2, 1982), ωB97M-V in SMD hydrates a lone HF 14 kJ/mol (43%) too weakly, and a water 4 kJ/mol (16%) too strongly, which by itself makes the side with HF too high.", "smiles": "F + N[Si](O)(O)O >> N + O[Si](O)(O)F", "free_energy_at_25_C_kJ_per_mol": {"ωB97M-V": -78.5, "PBE0-D3(BJ)": -75.1, "r²SCAN-D4": -83.5, "LC-ωPBE-D3(BJ)": -74.2, "CCSD(T)": -80.0, "ωB97M-V in C-PCM": -81.8}, "energy_without_thermal_terms_by_ωB97M-V_kJ_per_mol": -76.3}, "starts_in_the_search": 11120, "series": ["Si–NH₂, with NH₂ or OH on the centre, in which what changes is the number of OH groups on the centre", "Si(OH)₃ bound to N, in which what changes is the group that leaves", "M(OH)₃–NH₂, in which what changes is the element M", "Si(OH)₃–NH₂ with each etchant"], "structures_ang": {"the separate cluster": ["N -0.417 1.092 0.897", "Si 0.075 -0.104 -0.197", "O 1.586 -0.743 -0.027", "O -1.065 -1.280 -0.042", "O 0.206 0.508 -1.717", "H -0.840 0.843 1.788", "H 0.068 1.985 0.951", "H 1.810 -1.150 0.822", "H -0.874 -2.156 -0.409", "H -0.549 1.004 -2.066"], "the reactants' complex": ["O 0.678 1.698 -0.151", "Si 0.626 0.673 1.090", "O 1.479 1.317 2.308", "O -0.823 0.136 1.528", "N 1.547 -0.812 0.532", "F -2.206 -0.603 -0.405", "O -0.219 -2.101 -1.212", "O -1.361 1.424 -1.803", "H -0.074 1.671 -0.820", "H 1.526 0.875 3.169", "H -1.456 -0.188 0.787", "H 2.451 -0.583 0.097", "H 1.747 -1.471 1.296", "H 0.978 -1.344 -0.183", "H -0.058 -1.931 -2.152", "H -1.040 -1.584 -0.987", "H -1.805 0.664 -1.333", "H -1.991 2.159 -1.762"], "saddle 1": ["O 0.437 1.088 -1.477", "Si 0.791 0.392 -0.044", "O 0.120 1.016 1.287", "O 1.148 -1.185 -0.036", "N 2.498 1.065 0.157", "F -1.589 -0.333 -0.685", "O -2.522 0.642 1.475", "O -0.928 -2.789 -0.543", "H -0.466 0.827 -1.747", "H -0.862 0.945 1.449", "H 0.448 -1.871 -0.222", "H 3.125 0.769 -0.602", "H 2.939 0.759 1.035", "H 2.514 2.094 0.167", "H -2.348 0.239 0.576", "H -3.047 1.440 1.309", "H -0.900 -3.205 -1.418", "H -1.357 -1.895 -0.681"], "intermediate 1": ["O -1.550 -0.059 1.452", "Si -0.608 0.787 0.362", "O 1.033 0.596 0.377", "O -1.295 2.008 -0.548", "N -0.382 2.122 1.770", "F -0.875 -0.384 -0.890", "O 0.126 -2.854 -1.482", "O 2.374 -1.296 -1.115", "H -1.919 -0.884 1.105", "H 0.055 1.723 2.606", "H -1.591 1.732 -1.427", "H -1.274 2.529 2.067", "H 0.213 2.900 1.468", "H -0.371 -2.027 -1.310", "H 1.680 -1.975 -1.291", "H -0.083 -3.089 -2.398", "H 1.446 -0.090 -0.200", "H 3.022 -1.738 -0.545"], "saddle 2": ["O -0.298 -1.805 -0.719", "Si -1.025 -0.481 -1.350", "O -2.670 -0.359 -1.264", "O -0.118 0.872 -1.543", "N -1.180 0.239 0.964", "F -1.048 -0.945 -2.937", "O 1.775 1.462 0.400", "O 1.757 -1.280 1.010", "H 0.404 -1.664 -0.036", "H -3.059 -0.086 -0.424", "H 0.461 1.163 -0.804", "H -0.266 0.305 1.417", "H -1.729 -0.418 1.525", "H 1.905 -0.324 0.829", "H -1.619 1.157 1.068", "H 2.574 1.843 0.000", "H 2.567 -1.723 0.715", "H 1.568 2.044 1.149"], "the products' complex": ["O -0.501 0.125 -0.093", "Si 0.337 -0.059 -1.417", "O -0.282 -1.269 -2.351", "O 1.941 -0.328 -1.239", "N -2.841 -0.907 0.361", "F 0.232 1.283 -2.350", "O 3.082 0.692 0.994", "O 0.637 0.801 2.182", "H -2.864 -1.309 1.304", "H 0.146 -1.459 -3.199", "H 2.399 0.070 -0.451", "H -3.051 -1.647 -0.317", "H -1.850 -0.473 0.155", "H -3.566 -0.184 0.294", "H 2.248 0.817 1.518", "H 3.440 1.584 0.870", "H 0.330 1.691 2.413", "H 0.164 0.570 1.324"]}, "run_times": ["search by a learned potential (OrbMol-v2) plus a model of solvation, 2 runs (8 to 18 atoms): 125 to 1,641 s each on 16 vCPUs (AMD EPYC).", "convergence of saddles, with the descents to their ends, by B3LYP-D4 in C-PCM water, in PySCF, 2 runs (18 atoms): 303 to 373 s each on 4 vCPUs (AMD EPYC).", "relaxation of the lowest candidates by B3LYP-D4 in C-PCM water, in PySCF, 8 runs (2 to 18 atoms): 12 to 428 s each on 4 vCPUs (AMD EPYC, Intel Xeon).", "vibrations by B3LYP-D4 in C-PCM water, in PySCF, 5 runs (18 atoms): 165 to 204 s each on 16 vCPUs (AMD EPYC).", "search by a learned potential (OrbMol-v2) plus a model of solvation, 4 runs (2 to 10 atoms): 11 to 237 s each on 4 vCPUs (AMD EPYC).", "vibrations by B3LYP-D4 in C-PCM water, in PySCF, 5 runs (2 to 10 atoms): 7 to 106 s each on 4 vCPUs (AMD EPYC).", "def2-TZVPD single points in PySCF, in four functionals in SMD water, and in ωB97M-V also in C-PCM and a vacuum, 10 runs (2 to 18 atoms): 11 to 348 s each on 4 vCPUs (AMD EPYC, Intel Xeon)."]}